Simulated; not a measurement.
{"formula": "Sb3AsTe3", "space_group": "R-3m", "property": "band gap", "method": {"name": "HSE06, without phonons or spin–orbit coupling, but for the values that name the coupling", "program": "dft", "known_error": "In our tests HSE06 closed several narrow gaps, of up to 0.3 eV, and an optical one of 0.75 eV. A zero can also be false where the real crystal has a lower symmetry."}, "notes": ["The calculation keeps the crystal's symmetry, so it could miss a gap that needs orbitals or charges to order, or atoms to pair.", "The change that spin–orbit coupling makes to the gap is from HSE06 made self-consistent with it.", "A gap that the coupling opens usually lies between inverted bands."], "caution": "The crystal's structure or ground state is in some doubt; see the notes after the results.", "structure": {"cell": {"a": 4.214, "c": 83.481}, "sites": [["Sb", "6c", 0, 0, 0.0281], ["Sb", "6c", 0, 0, 0.2536], ["Sb", "6c", 0, 0, 0.4612], ["As", "6c", 0, 0, 0.3211], ["Te", "6c", 0, 0, 0.1038], ["Te", "6c", 0, 0, 0.1848], ["Te", "6c", 0, 0, 0.3923]], "relaxed_in": "r²SCAN+rVV10", "starting_structure": "a calculated one, made by putting other elements into a structure from the Materials Project or the Crystallography Open Database and relaxing it with the learned potential PET-OMat"}, "values": {"band_gap_eV": 0.0, "band_gap_with_spin_orbit_eV": 0.07}, "ground_state": {"method": "r²SCAN+rVV10", "program": "dft", "energy_above_hull_meV_per_atom": 22, "band_gap_eV": 0.0, "band_gap_with_spin_orbit_eV": 0.0, "magnetic_order": "none"}, "notes_on_the_results": {"notes": ["The valence and conduction bands overlap, by at least 0.07 eV.", "The remaining notes are on the crystal's structure and ground state.", "The ground state's bands, in r²SCAN+rVV10, touch or overlap only slightly, and that functional can close a real gap."]}, "run_times": {"this_property": ["HSE06 single point with band energies (14 atoms, 49 k-points, bands at 10 k-points): 66 s on 16 vCPUs (AMD EPYC).", "HSE06+SOC single point with band energies, 3 runs (14 atoms, 49 k-points, bands at 3 k-points): 6.1 to 7.9 min each on 16 vCPUs (AMD EPYC), summing to 21 min.", "Together these used 5.9 vCPU-hours."]}}